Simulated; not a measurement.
{"formula": "Mn2Te2S", "space_group": "R-3m", "property": "magnetocrystalline anisotropy and orbital moments", "method": {"name": "r²SCAN with spin–orbit coupling, in the projected form, by second variation, summed by tetrahedra", "program": "dft", "known_error": "On 20 ferromagnetic metals in our tests, given their measured structures and orders, it had the measured easy direction for 16 and the anisotropy constant within a factor of two for 10, but another order can reverse its sign. r²SCAN has no unique form for spins that can tilt. On 60 random magnets with small cells, in the DFT code but with smearing, older PAW data and coarser k-meshes, the spin–orbit part in its multicollinear form, which we trust less, differed from the projected form's by a median of 21%, and had the other sign for 6. In the projected form, second variation came within 10% of self-consistent runs for 56 of the 58 of those that had both."}, "notes": ["The anisotropy is for 0 K, and includes the dipolar energy. We haven't tested the orbital moments against measurements.", "The remaining notes are on the crystal's structure and ground state.", "Without a U, r²SCAN+rVV10 can turn an insulating sulfide or selenide with moments into a metal, as r²SCAN did GaV₄S₈ in our tests, though most such metals had no gap in HSE06 either.", "r²SCAN+rVV10 can give a metal moments that are too large, or that the real one lacks, and can choose the wrong order.", "r²SCAN's large moments on Mn made several metals' volumes over 5% too large in our tests."], "caution": "The crystal's structure or ground state is in some doubt; see the notes after the results.", "values": {"anisotropy_constant_MJ_per_m3": -7.28, "anisotropy_energy_meV_per_magnetic_atom": -2.6, "easy_plane_at_right_angles_to": "c", "direction_is_clear_of_the_k_point_error": true, "field_that_turns_it_out_of_the_plane_T": 23, "spin_magnetisation_T": 0.81, "orbital_moments_μB": {"spins along c": {"Mn": 0.035, "Te": 0.04, "S": 0.003}, "spins along a": {"Mn": 0.036, "Te": 0.052, "S": 0.001}}}, "structure": {"cell": {"a": 3.7, "c": 29.337}, "sites": [["Mn", "6c", 0, 0, 0.384], ["Te", "6c", 0, 0, 0.2255], ["S", "3a", 0, 0, 0]], "relaxed_in": "r²SCAN+rVV10", "starting_structure": "a calculated one from the Alexandria database"}, "ground_state": {"method": "r²SCAN+rVV10", "program": "dft", "energy_above_hull_meV_per_atom": 94, "magnetic_order": "ferromagnetic"}, "notes_on_the_results": {"notes": ["Spin–orbit coupling is added to the collinear state by second variation. In r²SCAN the spin moments within atomic spheres are Mn 4.03, Te −0.19, S 0.05 μB.", "The spins lie in the plane at right angles to c. Along c they cost 2.63 meV per magnetic atom more, so K = −7.28 MJ/m³, to within about 0.18 from the k-points and how they are summed.", "In meV per magnetic atom, the energy along a less that along c is made of −2.54 from spin–orbit coupling in second variation with smearing, −0.02 from removing the smearing and −0.07 from the dipolar fields between the atoms (without a sample's shape). Half the change in each element's spin–orbit energy is Mn −0.06, Te −2.29, S +0.01. That splits what two elements cause together equally between them, and would add up to the first part if second order were exact.", "Orbital moments are means over a site's atoms, projected on orthogonalised (Löwdin) atomic orbitals, in second variation, and positive where parallel to the atom's spin.", "As a magnet it has no easy axis, and so no magnetic hardness.", "The dipolar part is summed over the spin density of the run without spin–orbit coupling. It leaves out each atom's field on itself, taking an atom to be all the points that lie nearest to it.", "In its projected form, r²SCAN sees the spin density only along the direction that is being tested, so a tilt of the spins away from that direction has no exchange field.", "The finest k-mesh has 3,456 points. The directions' energies are summed on it by tetrahedra, which have no smearing but converge more slowly with the k-mesh. The density, the spin and orbital moments and the elements' shares have a Gaussian smearing of 0.1 eV. The PAW data and the cutoff, of 528 eV, are the defaults of the DFT code.", "The remaining notes are on the crystal's structure and ground state.", "The Mn ions lie on a symmetry axis and, by a rough count from the net moment, may have their d level partly filled, and no run started from a Jahn–Teller distortion that alternates from ion to ion. So r²SCAN+rVV10 could have missed a gap that needs such a distortion, or an order of the orbitals or charges."]}, "run_times": {"this_property": ["r²SCAN single point (5 atoms, 432 k-points, spin-polarised): 13 s on 4 vCPUs (Intel Xeon).", "NumPy and SciPy, dipolar sum over the spin density: 2 s on 4 vCPUs (Intel Xeon).", "r²SCAN single point with force-theorem magnetic anisotropy, continued from the converged state (5 atoms, 432 k-points, 3,456-point k-mesh for the non-self-consistent bands, spin-polarised): 92 s on 4 vCPUs (Intel Xeon).", "Together these used 7.1 vCPU-minutes."]}}